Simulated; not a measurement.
{"stack_from_the_bottom_up": "W(110) | Al3Nb(112)", "subject": "The electrical resistance and the adhesion of a clean, sharp join of two conductors, as at the floor of a via in a chip's wiring.", "series": ["Sharp joins with W(110) (what changes is the other conductor, and with it the match of the lattices)", "Sharp joins with Al3Nb(112) (what changes is the other conductor, and with it the match of the lattices)"], "method": {"structure": "Plane-wave PAW r²SCAN in our DFT code, at 0 K, with a smooth cutoff centred on 450 eV and no spin–orbit coupling. The slab has 120 atoms and 84 Å², with vacuum beyond it and a dipole correction. Its crystals share one plane lattice, at which each bulk was relaxed along the normal. Each lead's outer planes keep that bulk's spacing, and the upper ones move as one block. The rest was relaxed with 10 k-points in the plane and 0.2 eV of Gaussian smearing, without spin.", "search": "The learned potentials PET-MAD-XS and PET-MAD proposed forms, in 360 relaxations and short anneals. Those varied each crystal's translation and twin, and the number of each lead's atoms at its face (by whole formula units), which come from or go to its bulk. 2 of 2 independent searches ended within 0.01 J/m² of PET-MAD's lowest. r²SCAN relaxed 3 forms, and the lowest that kept both leads' crystals whole is given, whose start PET-MAD had put 0.03 J/m² over its own. The faces, their terminations and orientation, and the repeat were chosen, and not searched. The interfaces were kept sharp, so mixing and reaction weren't tried.", "resistance": "Landauer transmission at zero bias between two semi-infinite perfect crystals, from plane-wave PAW DFT in our DFT code, in r²SCAN, PBEsol, LAK (the meta-GGA of Lebeda, Aschebrock and Kümmel) and PBEsol+SOC (with spin–orbit coupling), all on one structure. The junction's potential comes from a slab of 240 atoms, with about 15 Å or more of each crystal, k-points that span 57 Å or more, Fermi–Dirac occupations at 300 K and no search for lower electronic states. Each crystal's potential comes from a bulk run of its own. The plane waves fade out smoothly around 330 eV in r²SCAN, 330 eV in PBEsol, 570 eV in LAK and 330 eV in PBEsol+SOC. The conductance per area, G, is averaged over the electrons' energies at 300 K, with the atoms at rest, and is summed over 56 inequivalent k-points in r²SCAN, on a fixed mesh of 18×6. With G₁ and G₂ the perfect crystals' ballistic conductances, the specific resistance is 1/G − (1/G₁ + 1/G₂)/2, a formula that takes the arriving electrons' directions to be randomised. 1 fΩ m² is 10⁻¹⁵ Ω m².", "adhesion": "The work of adhesion parts two materials. A bare lead is left with a perfect, pure face, for which any atoms come from or go to its bulk. Each half keeps the stack's plane lattice, and was shaken and relaxed by r²SCAN, with no search for reconstructions. The energies are single points with 22 k-points and 0.15 eV of smearing, extrapolated to none, each with a search for lower electronic states, which tries other magnetic orders in r²SCAN only. PBEsol and RPBE use r²SCAN's structures, scaled evenly to their own mean volume of the two leads."}, "checks_and_errors": {"resistance": "This method missed its lab check. On sharp joins of 27 pairs of elemental metals, the main method differed from the resistances measured in cold, mostly sputtered multilayers by a factor of 1.8 on average, with 16 too high, and several off by over threefold. A magnet counted by a quarter of the sum of its two spins' resistances. Without the 4 pairs that mix most in those samples the mean factor was 1.6. Where two pairs' measurements differ by over 75%, it ordered them rightly 83% of the time. Through a layer of h-BN it was many orders of magnitude under the one measurement, whose transferred sheet may not have been in clean contact. We found no usable measurement for a conducting liner, a residue or a compound's join. As a second code, SIESTA with TBtrans repeated 88 of our smaller junctions in PBEsol, on the same structures and by the same formula. Of those, 53 had a liner or residue, and 81 were drawn at random. It gave no result on 2 more. It hadn't finished 2 more. Our DFT code's whole resistance differed from SIESTA's by a median 1.9%, and by at most 17%.", "adhesion": "Works of adhesion missed our lab check, on 12 similar pairs, nearly all with Cu. Clean cells at 0 K differed from the measurements, most of which were made hot, by 99% of their size on average (10 too high).", "our_tests_of_these_stacks": "In 12 stacks, longer leads with refined k-points moved the resistance by under 4%, but by 9% through graphene. In eight, denser k-points moved the work by under 1%. Relaxing 4 Å more of each lead moved the work by up to 3%, and the resistance by up to 4% in six joins and by 5, 9 and 21% through three crystalline films. In 12 joins drawn at random, a search of twice the effort from another seed found a form over 0.01 J/m² lower once, by 0.02 J/m². Another orientation can change both values far more. ", "limits": "A real join is often rough, mixed or contaminated. A small repeat has no widely spaced misfit dislocations, and fixes the crystals' orientation and strain."}, "layers_in_r²SCAN": {"lower W": {"crystal": "bcc", "surface_cells": 12, "principal_strains_in_the_plane_percent": [-0.6, -1.0], "strain_along_the_normal_percent": 0.6}, "upper Al3Nb": {"crystal": "D022", "surface_cells": 3, "principal_strains_in_the_plane_percent": [1.0, 0.6], "strain_along_the_normal_percent": -0.3, "least_angle_between_its_closest_rows_and_those_of_the_crystal_below_deg": 0}, "atoms_added_to_the_lower_and_the_upper_lead's_perfect_face": [0, 0]}, "resistance": {"by_method": {"r²SCAN": {"specific_resistance_fOhm_m2": 11.6, "conductance_per_fOhm_m2": 0.05789, "perfect_crystal's_ballistic_conductance_per_fOhm_m2": {"lower W": 0.827, "upper Al3Nb": 0.0995}, "percent_of_channels_reflected": {"lower W": 93.0, "upper Al3Nb": 41.8}, "percent_that_must_reflect_for_want_of_a_channel_at_the_same_wavevector_of_this_cell": {"lower W": 88.0, "upper Al3Nb": 2.0}, "change_in_the_resistance_on_every_other_k_point_percent": 2.0}, "PBEsol": {"specific_resistance_fOhm_m2": 9.92, "conductance_per_fOhm_m2": 0.06609, "perfect_crystal's_ballistic_conductance_per_fOhm_m2": {"lower W": 0.905, "upper Al3Nb": 0.107}, "percent_of_channels_reflected": {"lower W": 92.7, "upper Al3Nb": 38.5}, "percent_that_must_reflect_for_want_of_a_channel_at_the_same_wavevector_of_this_cell": {"lower W": 88.0, "upper Al3Nb": 0.0}, "change_in_the_resistance_on_every_other_k_point_percent": 2.6}, "LAK": {"specific_resistance_fOhm_m2": 13.4, "conductance_per_fOhm_m2": 0.05179, "perfect_crystal's_ballistic_conductance_per_fOhm_m2": {"lower W": 0.716, "upper Al3Nb": 0.096}, "percent_of_channels_reflected": {"lower W": 92.8, "upper Al3Nb": 46.0}, "percent_that_must_reflect_for_want_of_a_channel_at_the_same_wavevector_of_this_cell": {"lower W": 86.0, "upper Al3Nb": 0.0}, "program's_estimate_of_the_k_sum's_error_in_the_conductance_percent": 0.8}, "PBEsol+SOC": {"specific_resistance_fOhm_m2": 10.5, "conductance_per_fOhm_m2": 0.06241, "perfect_crystal's_ballistic_conductance_per_fOhm_m2": {"lower W": 0.769, "upper Al3Nb": 0.102}, "percent_of_channels_reflected": {"lower W": 91.9, "upper Al3Nb": 38.7}, "percent_that_must_reflect_for_want_of_a_channel_at_the_same_wavevector_of_this_cell": {"lower W": 87.0, "upper Al3Nb": 0.0}, "program's_estimate_of_the_k_sum's_error_in_the_conductance_percent": 1.0}}, "range_across_methods_as_percent_of_their_mean": 30.6, "what_it_adds_to_a_via_of_10_by_10_nm_in_r²SCAN_ohm": 116, "specific_resistance_if_the_join_scattered_every_electron_at_random_from_r²SCAN's_leads_fOhm_m2": 5.63}, "adhesion": {"lower W | upper Al3Nb": {"work_of_adhesion_J_m2": {"r²SCAN": 4.43, "PBEsol": 4.56, "RPBE": 3.83}, "work_functions_of_the_parted_faces_in_r²SCAN_eV": {"lower half": 4.9, "upper half": 4.29}}}, "with_copper_for_comparison": {"Cu(111) | W(110)": {"specific_resistance_fOhm_m2": {"r²SCAN": 3.02, "PBEsol": 2.52, "LAK": 4.1, "PBEsol+SOC": 2.96}, "work_of_adhesion_J_m2": {"r²SCAN": 3.84, "PBEsol": 4.06, "RPBE": 3.1}}, "Cu(111) | Al3Nb(112)": {"specific_resistance_fOhm_m2": {"r²SCAN": 7.1, "PBEsol": 6.46, "LAK": 7.67}, "work_of_adhesion_J_m2": {"r²SCAN": 2.85, "PBEsol": 3.02, "RPBE": 2.24}}}, "bonds_and_charges_in_r²SCAN": {"lower W | upper Al3Nb": {"spacing_of_the_two_first_layers_A": 2.28, "their_ranges_of_heights_A": [0.14, 0.24], "pairs_of_the_two_materials": {"W-Al": {"shortest_A": 2.63, "within_3.19_A": {"per_nm2": 29.8, "mean_A": 2.81}}, "W-Nb": {"shortest_A": 2.73, "within_3.48_A": {"per_nm2": 11.9, "mean_A": 2.97}}}, "atoms_at_the_interface": {"lower W": {"W": {"atoms": 12, "mean_bader_charge_e": -0.45}}, "upper Al3Nb": {"Al": {"atoms": 9, "mean_bader_charge_e": 0.58}, "Nb": {"atoms": 3, "mean_bader_charge_e": -0.06}}}}, "the leads' deeper relaxed planes": {"lower W": {"W": {"atoms": 24, "mean_bader_charge_e": 0.01}}, "upper Al3Nb": {"Al": {"atoms": 18, "mean_bader_charge_e": 0.16}, "Nb": {"atoms": 6, "mean_bader_charge_e": -0.46}}}, "net_bader_charge_e_per_nm2": {"lower W": -6.2, "upper Al3Nb": 6.2}}, "notes": ["In r²SCAN, PBEsol, LAK and PBEsol+SOC: a crystal has few channels. "], "structure": {"about": "The relaxed slab. Its first 24 atoms and its next 24 are perfect crystal, which the lower and the upper lead continue.", "cell_A": [[5.4558, 0.0, 0.0], [0.0, 15.3741, 0.0], [0.0, 0.0, 34.0]], "atoms_A": [["W", 3.637, 5.125, 8.755], ["W", 2.728, 7.687, 8.755], ["W", 1.819, 10.249, 8.755], ["W", 0.909, 12.812, 8.755], ["W", 0.0, 0.0, 8.755], ["W", 4.547, 2.562, 8.755], ["W", 0.909, 5.125, 8.755], ["W", 0.0, 7.687, 8.755], ["W", 4.547, 10.249, 8.755], ["W", 3.637, 12.812, 8.755], ["W", 2.728, 0.0, 8.755], ["W", 1.819, 2.562, 8.755], ["W", 4.547, 6.406, 6.5], ["W", 3.637, 8.968, 6.5], ["W", 2.728, 11.531, 6.5], ["W", 1.819, 14.093, 6.5], ["W", 0.909, 1.281, 6.5], ["W", 0.0, 3.844, 6.5], ["W", 1.819, 6.406, 6.5], ["W", 0.909, 8.968, 6.5], ["W", 0.0, 11.531, 6.5], ["W", 4.547, 14.093, 6.5], ["W", 3.637, 1.281, 6.5], ["W", 2.728, 3.844, 6.5], ["Al", 4.337, 12.033, 24.707], ["Al", 4.337, 1.783, 24.707], ["Al", 4.337, 6.908, 24.707], ["Al", 0.244, 14.595, 24.707], ["Al", 0.244, 4.346, 24.707], ["Al", 0.244, 9.47, 24.707], ["Al", 2.975, 14.595, 24.707], ["Al", 2.975, 4.346, 24.707], ["Al", 2.975, 9.47, 24.707], ["Nb", 1.61, 12.033, 24.707], ["Nb", 1.61, 1.783, 24.707], ["Nb", 1.61, 6.908, 24.707], ["Al", 1.61, 13.497, 26.993], ["Al", 1.61, 3.248, 26.993], ["Al", 1.61, 8.372, 26.993], ["Al", 2.971, 0.685, 26.993], ["Al", 2.971, 5.81, 26.993], ["Al", 2.971, 10.935, 26.993], ["Al", 0.248, 0.685, 26.993], ["Al", 0.248, 5.81, 26.993], ["Al", 0.248, 10.935, 26.993], ["Nb", 4.337, 13.497, 26.993], ["Nb", 4.337, 3.248, 26.993], ["Nb", 4.337, 8.372, 26.993], ["W", 0.917, 1.266, 15.494], ["W", -0.004, 3.816, 15.495], ["W", 4.517, 6.342, 15.488], ["W", 3.603, 8.985, 15.53], ["W", 2.74, 11.539, 15.536], ["W", 1.869, 14.131, 15.481], ["W", 3.636, 1.299, 15.53], ["W", 2.706, 3.844, 15.448], ["W", 1.787, 6.378, 15.591], ["W", 0.859, 8.977, 15.515], ["W", 0.033, 11.535, 15.493], ["W", 4.582, 14.11, 15.53], ["W", 1.816, 2.558, 13.244], ["W", 0.905, 5.127, 13.25], ["W", 5.448, 7.691, 13.283], ["W", 4.54, 10.252, 13.263], ["W", 3.65, 12.807, 13.266], ["W", 2.736, -0.005, 13.263], ["W", 4.545, 2.558, 13.247], ["W", 3.629, 5.125, 13.256], ["W", 2.714, 7.686, 13.281], ["W", 1.822, 10.252, 13.258], ["W", 0.917, 12.816, 13.267], ["W", -0.003, 0.004, 13.259], ["W", 2.727, 3.843, 11.007], ["W", 1.815, 6.41, 11.018], ["W", 0.909, 8.969, 11.02], ["W", -0.001, 11.53, 11.015], ["W", 4.549, 14.089, 11.013], ["W", 3.639, 1.281, 11.005], ["W", -0.004, 3.846, 11.01], ["W", 4.54, 6.41, 11.014], ["W", 3.639, 8.966, 11.017], ["W", 2.727, 11.53, 11.017], ["W", 1.821, 14.092, 11.018], ["W", 0.909, 1.278, 11.014], ["Al", 1.749, 7.746, 17.839], ["Al", 1.317, 12.693, 17.685], ["Al", 1.702, 2.632, 17.65], ["Al", 2.858, 10.169, 17.87], ["Al", 2.867, 15.347, 17.756], ["Al", 3.18, 5.172, 17.766], ["Al", 0.092, 10.197, 17.839], ["Al", 0.137, 15.336, 17.75], ["Al", 0.459, 5.158, 17.785], ["Nb", 4.482, 7.691, 17.891], ["Nb", 4.039, 12.788, 17.85], ["Nb", 4.431, 2.613, 17.839], ["Al", 4.327, 9.148, 20.151], ["Al", 4.296, 14.276, 20.099], ["Al", 4.389, 4.039, 20.115], ["Al", 0.174, 11.682, 20.143], ["Al", 0.274, 1.433, 20.088], ["Al", 0.302, 6.569, 20.136], ["Al", 2.897, 11.677, 20.147], ["Al", 2.995, 1.46, 20.088], ["Al", 3.02, 6.56, 20.137], ["Nb", 1.6, 9.138, 20.154], ["Nb", 1.571, 14.238, 20.072], ["Nb", 1.658, 3.998, 20.108], ["Al", 1.591, 10.589, 22.435], ["Al", 1.609, 0.337, 22.393], ["Al", 1.628, 5.448, 22.419], ["Al", 2.96, 13.157, 22.414], ["Al", 2.991, 2.894, 22.401], ["Al", 2.974, 8.015, 22.428], ["Al", 0.231, 13.154, 22.407], ["Al", 0.26, 2.892, 22.404], ["Al", 0.24, 8.017, 22.428], ["Nb", 4.32, 10.591, 22.419], ["Nb", 4.338, 0.333, 22.393], ["Nb", 4.355, 5.461, 22.411]]}, "run_times": ["r²SCAN relaxation of a bulk crystal, in our DFT code (1 atoms): 5 s on 8 vCPUs (AMD EPYC).", "r²SCAN relaxation of a bulk crystal, in our DFT code (4 atoms): 16 s on 16 vCPUs (AMD EPYC).", "r²SCAN relaxation of the bulk crystals on their common plane lattice, in our DFT code (4 atoms): 98 s on 16 vCPUs (Intel Xeon).", "search for the stack's forms with the learned potentials PET-MAD-XS and PET-MAD, 2 runs (120 atoms): 589 to 693 s each on 16 vCPUs (AMD EPYC).", "r²SCAN relaxation of the stack, in our DFT code, 3 runs (120 atoms): 922 to 1,727 s each on 16 vCPUs (Intel Xeon).", "r²SCAN single point, in our DFT code (120 atoms): 1,352 s on 32 vCPUs (Intel Xeon).", "r²SCAN relaxation of one of the parted halves, in our DFT code, 2 runs (60 atoms): 38 to 79 s each on 16 vCPUs (AMD EPYC).", "r²SCAN single point, in our DFT code, 2 runs (60 atoms): 576 to 4,646 s each on 16 vCPUs (Intel Xeon).", "PBEsol relaxation of a bulk crystal, in our DFT code (1 atoms): 4 s on 8 vCPUs (AMD EPYC).", "PBEsol relaxation of a bulk crystal, in our DFT code (4 atoms): 69 s on 16 vCPUs (Intel Xeon).", "PBEsol single point, in our DFT code, 2 runs (60 atoms): 170 to 455 s each on 16 vCPUs (AMD EPYC, Intel Xeon).", "RPBE relaxation of a bulk crystal, in our DFT code (1 atoms): 5 s on 8 vCPUs (AMD EPYC).", "RPBE relaxation of a bulk crystal, in our DFT code (4 atoms): 21 s on 16 vCPUs (AMD EPYC).", "RPBE single point, in our DFT code, 2 runs (60 atoms): 193 to 638 s each on 16 vCPUs (AMD EPYC, Intel Xeon).", "PBEsol single point, in our DFT code (120 atoms): 302 s on 32 vCPUs (AMD EPYC).", "RPBE single point, in our DFT code (120 atoms): 410 s on 32 vCPUs (Intel Xeon).", "r²SCAN transmission in our DFT code (240 atoms): 2,571 s on 32 vCPUs (Intel Xeon).", "PBEsol transmission in our DFT code (240 atoms): 1,898 s on 32 vCPUs (Intel Xeon).", "LAK transmission in our DFT code, in which at least one calculation stopped for want of memory: 600 s on 32 vCPUs (AMD EPYC).", "LAK transmission in our DFT code (240 atoms): 2,846 s on 32 vCPUs (AMD EPYC).", "LAK transmission in our DFT code (240 atoms): 1,156 s on one H100.", "PBEsol+SOC transmission in our DFT code, 2 runs (240 atoms): 591 to 6,523 s each on one H100."]}